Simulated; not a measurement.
{"material": "bilayer LaTe₂S", "family": "van der Waals bilayers", "design": {"layer": "LaTe2S"}, "joint": "bilayer LaTe₂S", "method": "Two layers in vacuum, at 0 K, with their atoms and lattice relaxed in r²SCAN+rVV10 (PAW, 500 eV, and 700 eV for the lattice). They are also pressed up to 1.2 Å closer and relaxed again, and the lower minimum is kept. Stiffnesses are those between the layers' centres of mass, with each plane of atoms free to move as a whole, and that for shear is the mean of two directions. The parted layers keep the joint's lattice. Where a crystal has two unlike gaps that alternate, only one is calculated. Band gaps are found on a k-mesh, where any spin–orbit shift is r²SCAN's, and any shift to HSE06 is interpolated from a mesh that may be coarser. Energies and forces have no spin–orbit coupling or dipole correction. No other stacking, magnetic order or charge-density wave is sought.", "check_against_measurements": {"summary": "Against the shear modes of few-layer graphene, hBN and 18 stacks of chalcogenides, measured by Raman scattering or pump and probe, the mean shear stiffness was 38% off in a change between two of them, and it met the check's bar only without Bi₂Te₃ (Zhao et al., 2014), which had been set aside beforehand. It was too low in every case, and by 26 to 62% in the tellurides, among them MnBi₂Te₄ (Bartram et al., 2022), the only magnet or ternary, and one crystal's softer direction was threefold off (Froehlicher et al., 2017). Against breathing modes the normal stiffness was too low in 17 of 20 crystals, and most of its error is from Bi₂Te₃ and MnBi₂Te₄, whose measurements others contradict. The gap was 0.15 Å wider on average than 26 bulk crystals' (Crystallography Open Database), or 0.08 Å without the four whose outermost atoms are pnictogens. The work of separation missed its bar, and at 0.19 J/m² off in a change did no better than predicting none.", "properties": {"shear stiffness": {"bar": "met", "least_change_taken_as_resolved": "40%"}, "normal stiffness": {"bar": "missed, with an error in a change of 76% on all 20 crystals, against a bar of 28%, and 104% for predicting no change", "least_change_taken_as_resolved": "80%"}, "gap between the layers": {"bar": "missed, with an error in a change of 0.33 Å, against a bar of 0.15, and 0.64 for predicting no change", "least_change_taken_as_resolved": "0.35 Å"}}, "failed": {"work of separation": "an error in a change of 0.19 J/m², against a bar of 0.10 and 0.19 for predicting no change"}}, "start": "The layers began as they lie in a library's structure of the crystal, which a learned potential had relaxed. The library doesn't list that structure as measured. Their gap began at 4.08 Å. Once relaxed, they were pressed 1.2 Å closer and relaxed again, which led to the same energy, within 0.002 J/m².", "spins": "The calculation has no spin polarisation.", "k_mesh": [13, 13], "values": {"normal_stiffness_GPa_per_nm": 57.2, "breathing_mode_per_cm": 20.1, "breathing_mode_share_of_rigid_motion": 0.97, "shear_stiffness_GPa_per_nm": 15.7, "shear_modes_per_cm": [10.5, 10.5], "gap_between_outermost_nuclei_angstrom": 3.722, "nearest_atoms": "Te–Te", "nearest_distance_angstrom": 4.29, "work_of_separation_J_per_m2": 0.383, "rigid_pull_angstrom_and_J_per_m2": [[-0.352, 0.0646], [-0.172, 0.0127], [0.008, 0.0], [0.188, 0.0105], [0.368, 0.0336], [0.548, 0.0629], [0.728, 0.0941], [0.908, 0.1249], [1.088, 0.1538]], "one_layer_as_it_lies_in_the_joint": {"method": "r²SCAN+rVV10 without spin–orbit coupling", "band_gap_eV": 0}, "bilayer": {"method": "r²SCAN+rVV10 without spin–orbit coupling", "band_gap_eV": 0}}, "structure_before_relaxing": {"lattice_angstrom": [[4.2859, 0.0, 0.0], [0.0, 4.286, 0.0], [0.0, 0.0, 37.8]], "symbols": ["La", "Te", "S", "La", "Te", "S", "Te", "Te", "La", "Te", "S", "La", "Te", "S", "Te", "Te"], "positions_angstrom": [[2.143, 1.072, 10.71], [2.143, 3.214, 8.012], [2.143, 1.072, 13.585], [0.0, 3.214, 14.161], [0.0, 1.072, 8.019], [0.0, 3.214, 11.285], [0.0, 1.072, 16.858], [2.143, 3.214, 16.852], [0.0, 1.072, 23.639], [0.0, 3.214, 20.942], [0.0, 1.072, 26.515], [2.143, 3.214, 27.09], [2.143, 1.072, 20.948], [2.143, 3.214, 24.215], [2.143, 1.072, 29.788], [0.0, 3.214, 29.781]], "layer": [0, 0, 0, 0, 0, 0, 0, 0, 1, 1, 1, 1, 1, 1, 1, 1]}, "structure": {"lattice_angstrom": [[4.2633, 0.0, 0.0], [0.0, 4.265, 0.0], [0.0, 0.0, 37.8]], "symbols": ["La", "Te", "S", "La", "Te", "S", "Te", "Te", "La", "Te", "S", "La", "Te", "S", "Te", "Te"], "positions_angstrom": [[2.132, 1.066, 10.876], [2.132, 3.199, 8.171], [2.132, 1.066, 13.75], [0.0, 3.199, 14.326], [0.0, 1.066, 8.171], [0.0, 3.199, 11.451], [0.0, 1.066, 17.035], [2.132, 3.199, 17.032], [0.0, 1.066, 23.466], [0.0, 3.199, 20.757], [0.0, 1.066, 26.341], [2.132, 3.199, 26.916], [2.132, 1.066, 20.76], [2.132, 3.199, 24.042], [2.132, 1.066, 29.621], [0.0, 3.199, 29.621]], "layer": [0, 0, 0, 0, 0, 0, 0, 0, 1, 1, 1, 1, 1, 1, 1, 1]}, "run_times": ["r²SCAN+rVV10 relaxation of the lattice in the DFT code, 2 runs (16 atoms): 304 to 524 s each on 16 vCPUs (AMD EPYC, Intel Xeon).", "r²SCAN+rVV10 relaxation, 3 runs (8 to 16 atoms): 34 to 49 s each on 16 vCPUs (AMD EPYC, Intel Xeon).", "r²SCAN+rVV10 single points, 9 runs (16 atoms): 98 to 992 s each on 16 vCPUs (AMD EPYC, Intel Xeon).", "r²SCAN+rVV10 band edges, 2 runs (8 to 16 atoms): 17 to 36 s each on 16 vCPUs (AMD EPYC, Intel Xeon)."]}